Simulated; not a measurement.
{"formula": "Ti2InC", "space_group": "P6_3/mmc", "property": "relaxed structure and ground state", "method": {"name": "rVV10", "program": "VASP 6.6.1", "in_general": "The crystal is relaxed with density functional theory in VASP, a plane-wave PAW code, using rVV10, a nonlocal van der Waals functional, with spin. DFT starts from a learned potential's guess (PET-MAD or PET-OMat) where that lies near the starting structure, and from the starting structure too where the guess goes far. A few collinear magnetic orders are tried wherever a moment survives, and the relaxation keeps the starting symmetry unless such an order lowers it. All this is at 0 K, for perfectly ordered crystals, without zero-point energy, spin–orbit coupling or a Hubbard U. VASP gives the energies, forces and stresses, and our own optimiser moves the atoms and the cell, with the stress corrected for the finite cutoff."}, "values": {"volume_Å3_per_atom": 15.37, "density_g_per_cm3": 6.01, "formation_energy_eV_per_atom": -0.623, "band_gap_eV": 0.0, "magnetic_order": "none"}, "structure": {"cell": {"a": 3.16, "c": 14.219}, "sites": [["Ti", "4f", "1/3", "2/3", 0.5785], ["In", "2c", "1/3", "2/3", 0.25], ["C", "2a", 0, 0, 0]], "relaxed_in": "rVV10", "starting_structure": "a calculated one from the Materials Project", "before_relaxation": {"space_group": "P6_3/mmc", "cell": {"a": 3.136, "c": 14.131}, "sites": [["Ti", "4f", "1/3", "2/3", 0.5788], ["In", "2c", "1/3", "2/3", 0.25], ["C", "2a", 0, 0, 0]]}}, "notes_on_the_results": {"notes": ["Relaxed Ti₂InC: space group P6_3/mmc, 8 atoms in the primitive cell, 15.37 Å³ per atom, 6.01 g/cm³", "Neighbours: Ti has 3 C at 2.14 Å, 9 Ti (3 at 2.88 and 6 at 3.16 Å) and 3 In at 3.05 Å. In has 6 Ti at 3.05 Å and 6 In at 3.16 Å [anticuboctahedron]. C has 6 Ti at 2.14 Å [CTi₆ octahedron, angles 85 to 95°].", "Formation energy: −0.623 eV per atom, from hcp Ti (space group P6_3/mmc), fcc In (space group Fm-3m, not its usual form) and graphite (space group P6_3/mmc).", "Magnetism: no moments. No lower state came from starting with parallel spins.", "Band gap (rVV10): none, so it is a metal. The density of states at the Fermi level, averaged over about 0.1 eV, is 0.30 per eV per atom."]}, "run_times": {"this_calculation": ["VASP, rVV10 single point, 4 runs (8 atoms): from 52 s (72 k-points, spin-polarised, light settings) to 3.6 min (300 k-points, spin-polarised, light settings) on 16 vCPUs, summing to 7.1 min.", "The learned potential PET-OMat, finite-difference Hessian to precondition DFT's relaxation (8 atoms): 9 s on 4 vCPUs (AMD EPYC).", "VASP, rVV10 relaxation (8 atoms, 300 k-points, 4 steps): 3.0 min on 16 vCPUs (AMD EPYC).", "VASP, rVV10 single point with band energies (8 atoms, 441 k-points, bands at 114 k-points): 5.4 min on 16 vCPUs (AMD EPYC).", "Together these used 4.1 vCPU-hours."]}}